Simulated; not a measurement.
{"formula": "CuAlSe2", "space_group": "R3m", "property": "plasma frequency and Fermi velocity", "method": {"name": "r²SCAN", "program": "The DFT code and BoltzTraP2 26.3.1", "known_error": "In our tests on 28 metals, its plasma frequencies missed the measured ones by 13% in the median and were mostly too high, most of all in the magnets Fe and FeSn, at 1.7 and 2.6 times the measured."}, "notes": ["BoltzTraP2 interpolated the bands from 1794 irreducible k-points. The sums over the Fermi surface are at 300 K, without spin–orbit coupling. The plasma frequency is Drude's, unscreened. All electrons are taken to have one mean free path λ, which isn't calculated. Correlations that make electrons heavier are left out.", "The remaining notes are on the crystal's structure and ground state.", "r²SCAN puts Cu's and Ag's filled d levels too high, so such a compound's gap is typically 0.6 to 1.1 eV too narrow, and can close."], "caution": "Some of these results are doubtful; see the notes after them.", "structure": {"cell": {"a": 3.974, "c": 19.153}, "sites": [["Cu", "3a", 0, 0, 0], ["Al", "3a", 0, 0, 0.4798], ["Se", "3a", 0, 0, 0.3599], ["Se", "3a", 0, 0, 0.8664]], "relaxed_in": "r²SCAN", "starting_structure": "a calculated one from the Alexandria database"}, "values": {"plasma_frequency_eV": 0.48, "rms_fermi_velocity_1e5_m_per_s": 2.06, "resistivity_times_mean_free_path_1e-16_ohm_m2": 529, "lowest_plasma_frequency_eV": 0.33, "highest_plasma_frequency_eV": 0.54, "resistivity_times_mean_free_path_along_best_axis_1e-16_ohm_m2": 417, "resistivity_times_mean_free_path_along_worst_axis_1e-16_ohm_m2": null}, "ground_state": {"method": "r²SCAN", "program": "dft", "energy_above_hull_meV_per_atom": 99, "magnetic_order": "none"}, "notes_on_the_results": {"notes": ["The plasma frequency is 0.54 eV in the ab plane and 0.33 along c, with a root mean square of 0.48. On their own k-mesh, these sums have 0.046 states per eV and atom at the Fermi level.", "The resistivity times λ is 417 × 10⁻¹⁶ Ω m² in the ab plane and 1100 along c, with a harmonic mean of 529. A product of over 999 isn't given as a value, since it is only rough, and the k-mesh's noise can make it far too low.", "In this method it has few carriers, whose number rests on a slight overlap of the bands, so these figures are only rough.", "The remaining notes are on the crystal's structure and ground state.", "The crystal lies 99 meV per atom above another structure of this formula, a measured one (COD 1542202) in space group I-42d."]}, "run_times": {"this_property": ["r²SCAN single point with band energies, 5 runs (4 atoms, 500 k-points): from 8 s (bands at 320 k-points) to 15 s (bands at 266 k-points) on 4 vCPUs (AMD EPYC), summing to 55 s.", "r²SCAN single point with band energies, 2 runs (4 atoms, 500 k-points): 7 s (bands at 663 k-points) and 15 s (bands at 1,794 k-points) on 16 vCPUs (AMD EPYC).", "BoltzTraP2, band interpolation and Boltzmann transport, 4 runs (4 atoms, 3 bands): from 5 s (98 irreducible k-points) to 22 s (1,794 irreducible k-points) on 4 vCPUs (AMD EPYC), summing to 38 s.", "Together these used 12 vCPU-minutes."]}}